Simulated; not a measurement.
{"formula": "Y3NiSe2", "space_group": "Immm", "property": "orbital make-up of the electronic states", "method": {"name": "r²SCAN, with Löwdin's projections of the states", "program": "our DFT code", "known_error": "In our tests on 61 crystals, our DFT code and VASP agreed within 0.05 eV on a centre and 1 point on a share nine times in ten, but another choice of orbitals often changes a share by 10 to 60% of itself, and typically moves a centre by 0.1 eV, or by 0.3 for an early metal's d and 0.7 for a metal's p."}, "notes": ["Our DFT code projects the states on free atoms' orbitals, made orthogonal by Löwdin's method, and our own script averages over energy, so counts and shares are approximate.", "A shell's centre is the mean energy of the middle 80% of its filled states, over all its element's atoms, and its marks are the means around their 10% and 90% points. Its count includes its share of the bonds, so a formally empty shell has one too.", "Energies are from the Fermi level, and states are counted down to −12 eV, or −17 for Y 4d and Se 4p. A shell may have gaps between its marks, so its centre is a mean and needn't be a level. Weight in a distant band can pull a mark far out, and the centre too.", "Densities of states are of both spins, and are converged to about 5%, except beside narrow peaks and in dips. Those at the Fermi level are averaged over about 0.1 eV, so beside a steep edge they take in its tail.", "The rest of the states lies in shells that aren't named, such as most elements' outer s, or in no orbital, as between the atoms. Most metals' empty p shells aren't projected on, so their neighbours' counts and shares take in part of that weight.", "The d shell of Y is wide enough to take in part of the neighbours' states, so its weight in the filled states and at the Fermi level can be too high.", "These states are calculated without spin–orbit coupling, which would split Se 4p."], "caution": "The crystal's structure or ground state is in some doubt; see the notes after the results.", "values": {"filled_shells": {"Y 4d": {"electrons_per_atom": 2.1, "centre_eV": -2.69, "lower_mark_eV": null, "upper_mark_eV": -0.4}, "Ni 3d": {"electrons_per_atom": 8.9, "centre_eV": -1.96, "lower_mark_eV": -2.3, "upper_mark_eV": -1.7}, "Se 4p": {"electrons_per_atom": 4.7, "centre_eV": -4.38, "lower_mark_eV": -5.5, "upper_mark_eV": -3.1}}, "states_at_the_fermi_level_per_eV_per_atom": 0.47, "mean_states_per_eV_per_atom_in_ranges_from_the_fermi_level": {"−1.5 to 0 eV": 0.33, "−0.3 to 0 eV": 0.4, "0 to 0.3 eV": 0.69, "0 to 1.5 eV": 0.51}, "shares_at_the_fermi_level_percent": {"Y 4d": 70, "Ni 3d": 7, "Se 4p": 4, "the rest": 18}, "states_at_the_fermi_level_per_eV_per_atom_of_its_element": {"Y 4d": 0.66, "Ni 3d": 0.19, "Se 4p": 0.06}}, "structure": {"cell": {"a": 3.926, "b": 5.766, "c": 12.577}, "sites": [["Y", "2a", 0, 0, 0], ["Y", "4i", 0, 0, 0.3526], ["Ni", "2d", 0.5, 0, 0.5], ["Se", "4j", 0.5, 0, 0.1733]], "relaxed_in": "r²SCAN", "starting_structure": "a calculated one from the Alexandria database"}, "ground_state": {"method": "r²SCAN", "program": "our DFT code", "energy_above_hull_meV_per_atom": 78, "magnetic_order": "antiferromagnetic"}, "notes_on_the_results": {"notes": ["Part of Y 4d lies far down, among the s bands, which pull its lower mark down to −7.7 eV, so that isn't given as a value.", "Within 1.5 eV of the Fermi level the density of states, per eV and atom and averaged over about 0.1 eV, is highest (0.74) at +0.20 eV. It stays above half of that from −0.08 to +0.68 eV. Unaveraged, it is under 0.002, as in a gap or a very light band, from about −1.53 to −1.28 eV.", "The remaining notes are on the crystal's structure and ground state.", "Only some starts reach its moments, and DFT often gives such a metal moments that the real one lacks, so this one's may not be real."]}, "run_times": {"this_property": ["Our DFT code, r²SCAN single point with density of states, 2 runs (12 atoms, 245 k-points, 1,521-point k-mesh for the density of states, spin-polarised): 2.1 to 2.2 min each on 16 vCPUs (AMD EPYC)."]}}